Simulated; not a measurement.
{"formula": "NiMnVS4", "space_group": "Imma", "property": "magnetic moments under pressure", "method": {"name": "r²SCAN, from cells of slightly less and more volume with the shape and atoms relaxed, at 0 K", "program": "dft", "known_error": "In our tests of r²SCAN on three strongly magnetic metals, the net moment's fall with pressure was within 12% of the measured one in two of them, but three times too small in YFe₂, and in 29 crystals whose d ln m/d ln V was 1 or more, another meta-GGA found no magnetic order in half, and typically differed by a factor of two in the rest."}, "notes": ["The remaining notes are on the crystal's structure and ground state.", "Without a U, r²SCAN can turn an insulating sulfide or selenide with moments into a metal, as r²SCAN did GaV₄S₈ in our tests, though most such metals had no gap in HSE06 either.", "r²SCAN can give a metal moments that are too large, or that the real one lacks, and can choose the wrong order."], "structure": {"cell": {"a": 6.773, "b": 7.013, "c": 9.896}, "sites": [["Ni", "4e", 0, 0.25, 0.6274], ["Mn", "4a", 0, 0, 0], ["V", "4c", 0.25, 0.25, 0.25], ["S", "8h", 0, 0.0081, 0.2447], ["S", "8i", 0.2444, 0.25, 0.0068]], "relaxed_in": "r²SCAN", "starting_structure": "a calculated one from the Alexandria database"}, "values": {"log_moment_slope_with_log_volume": 1.14, "hydrostatic_bulk_modulus_GPa": 80.5}, "ground_state": {"method": "r²SCAN", "program": "dft", "energy_above_hull_meV_per_atom": 0, "magnetic_order": "ferrimagnetic"}, "notes_on_the_results": {"notes": ["With 2% less and more volume (steps of 0.02 in ln V), and the shape and atoms relaxed, in the same magnetic order, the pressure changes by +1.67 and −1.55 GPa, which is a bulk modulus of 80.5 GPa. Each 1% of volume changes a by 0.36%, b by 0.32% and c by 0.32%.", "The integral of the spin density's size, which is 1.08 μB per atom, changes by −2.39% when squeezed and by +2.16% when stretched, so d ln m/d ln V is 1.14. The net moment changes by +0.016 and −0.005 μB per formula unit."]}, "run_times": {"this_property": ["r²SCAN relaxation in a fixed cell, 8 runs (14 atoms, 384 k-points, spin-polarised): from 21 s (3 steps) to 65 s (4 steps) on 16 vCPUs, summing to 6.8 min."]}}